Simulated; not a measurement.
{"formula": "CrRh6In5", "space_group": "Cmmm", "property": "plasma frequency and Fermi velocity", "method": {"name": "r²SCAN", "program": "The DFT code and BoltzTraP2 26.3.1", "known_error": "In our tests on 28 metals, its plasma frequencies missed the measured ones by 13% in the median and were mostly too high, most of all in the magnets Fe and FeSn, at 1.7 and 2.6 times the measured."}, "notes": ["BoltzTraP2 interpolated the bands from 1776 irreducible k-points. The sums over the Fermi surface are at 300 K, without spin–orbit coupling. The plasma frequency is Drude's, unscreened. All electrons are taken to have one mean free path λ, which isn't calculated. Correlations that make electrons heavier are left out.", "These are the figures of the magnetic order that is given, and can change much with that order.", "The remaining notes are on the crystal's structure and ground state.", "r²SCAN can give a metal moments that are too large, or that the real one lacks, and can choose the wrong order."], "values": {"plasma_frequency_eV": 2.55, "rms_fermi_velocity_1e5_m_per_s": 3.43, "resistivity_times_mean_free_path_1e-16_ohm_m2": 29.2, "lowest_plasma_frequency_eV": 2.4, "highest_plasma_frequency_eV": 2.77, "resistivity_times_mean_free_path_along_best_axis_1e-16_ohm_m2": 26.9, "resistivity_times_mean_free_path_along_worst_axis_1e-16_ohm_m2": 31.8}, "structure": {"cell": {"a": 4.499, "b": 13.515, "c": 6.341}, "sites": [["Cr", "2a", 0, 0, 0], ["Rh", "4l", 0, 0.5, 0.248], ["Rh", "8n", 0, 0.1664, 0.2482], ["In", "2d", 0, 0, 0.5], ["In", "4i", 0, 0.3373, 0], ["In", "4j", 0, 0.3336, 0.5]], "relaxed_in": "r²SCAN", "starting_structure": "a calculated one from the Alexandria database"}, "ground_state": {"method": "r²SCAN", "program": "dft", "energy_above_hull_meV_per_atom": 0, "magnetic_order": "antiferromagnetic"}, "notes_on_the_results": {"notes": ["The plasma frequency is 2.77 eV along a, 2.47 along b and 2.40 along c, with a root mean square of 2.55. On their own k-mesh, these sums have 0.34 states per eV and atom at the Fermi level.", "The resistivity times λ is 26.9 × 10⁻¹⁶ Ω m² along a, 29.3 along c and 31.8 along b, with a harmonic mean of 29.2."]}, "run_times": {"this_property": ["r²SCAN single point with band energies, 20 runs (24 atoms, 288 k-points, spin-polarised): from 49 s (bands at 50 k-points) to 2.9 min (bands at 296 k-points) on 16 vCPUs (AMD EPYC), summing to 42 min.", "BoltzTraP2, band interpolation and Boltzmann transport, 5 runs (24 atoms): from 4 s (26 bands, 50 irreducible k-points) to 32 s (26 bands, 1,776 irreducible k-points) on 4 vCPUs (AMD EPYC), summing to 56 s.", "Together these used 11 vCPU-hours."]}}